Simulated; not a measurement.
{"formula": "In3VCl6", "space_group": "P2_1/c", "property": "a calculation that gave no result", "of": {"calculation": "magnetocrystalline anisotropy", "settings": {"functional": "r2SCAN", "self-consistent": false}}, "method": {"name": "magnetocrystalline anisotropy, for the crystal as relaxed in r²SCAN+U+rVV10 (U = 1 eV on V)", "program": "dft"}, "notes": ["The remaining notes are on the crystal's structure and ground state.", "In our tests on five chlorides and bromides, the gap in r²SCAN with a U was up to 1.5 eV too narrow.", "r²SCAN+U+rVV10 can choose the wrong magnetic order, or give one to a crystal that really has none."], "caution": "The crystal's structure or ground state is in some doubt; see the notes after the results.", "structure": {"cell": {"a": 6.493, "b": 8.526, "c": 10.766, "beta": 117.71}, "sites": [["In", "2a", 0, 0, 0], ["In", "4e", 0.199, 0.0765, 0.7579], ["V", "2d", 0.5, 0, 0.5], ["Cl", "4e", 0.1655, 0.1403, 0.4782], ["Cl", "4e", 0.2677, 0.7275, 0.9048], ["Cl", "4e", 0.4204, 0.0919, 0.27]], "relaxed_in": "r²SCAN+U+rVV10 (U = 1 eV on V)", "starting_structure": "a calculated one from the Alexandria database"}, "ground_state": {"method": "r²SCAN+U+rVV10", "program": "dft", "energy_above_hull_meV_per_atom": 86, "magnetic_order": "ferromagnetic", "kind_of_order_is_decided_in_this_method": false}, "notes_on_the_results": {"notes": ["The anisotropy is not settled, since second variation comes out unstable, and self-consistent runs alone aren't made for an order of so low a symmetry. The finest k-mesh has 36 points, with a smearing of 0.05 eV. An unstable response may be the method's fault, or the calculated collinear order may be no minimum.", "The remaining notes are on the crystal's structure and ground state.", "The magnetic order is undecided, since the lowest states are too close to rank with confidence.", "The gap depends on the order: in r²SCAN+U+rVV10 and on the same k-points, another state, with opposed spins and no net moment, has a gap that is 0.11 eV wider."]}, "run_times": {"this_calculation": ["r²SCAN single point with force-theorem magnetic anisotropy, stopped by an error, 3 runs (20 atoms, 36 k-points, spin-polarised): 2.4 to 3.5 min each on 16 vCPUs (Intel Xeon), summing to 8.2 min.", "r²SCAN single point (20 atoms, 36 k-points, spin-polarised): 71 s on 16 vCPUs (Intel Xeon).", "pymatgen, Ewald sums of magnetic dipoles: 1 s on 4 vCPUs (Intel Xeon).", "Together these used 2.5 vCPU-hours."]}}